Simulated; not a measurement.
{"material": "amorphous Zr₆₃Al₂₂Si₈Hf₇ oxide", "nominal_atomic_percent": {"Al": 7.61, "Hf": 2.42, "O": 65.4, "Si": 2.77, "Zr": 21.8}, "how_its_cells_were_made": "The learned potential PET-MAD-S 1.6 cooled 6 melts of about 101 atoms (starting temperature 3500 to 4200 K) at 76 to 91 K/ps, with its pressure corrected to DFT's, to 45% of their starting temperature, and then to 300 K in a few ps. VASP, in r²SCAN+rVV10 without spin, then relaxed each glass's atoms and volume at 0 K. Springs kept the hot anions from pairing. So fast a quench leaves more disorder than a real glass has, and the composition may really crystallise or unmix.", "cells": 6, "density": {"method": "The volume that VASP's r²SCAN+rVV10 gave after the learned potential's quench.", "known_error": "It was 4% from the measured density (root mean square) in 45 oxide glasses and dense films.", "g_per_cm3": 5.13}, "thermal_conductivity": {"method": "Calculated by the harmonic theory of Allen and Feldman, in r²SCAN+rVV10 without spin, by our plane-wave PAW DFT code. That relaxed each cell's atoms again at its volume, to 0.003 eV/Å, and found its force constants by perturbation theory, at 500 eV and Γ. They were interpolated to 4×4×4 wavevectors, with the long-ranged forces of the Born charges. A mode's diffusivity sums its couplings to the others by the heat flux, and we gave that sum's delta function a Gaussian's standard deviation of 1.2 meV, which is four spacings of the lower half of the modes. The modes have Bose–Einstein statistics, and the structure is frozen at every temperature. Anharmonicity, the long free paths of sound waves, any electrons' heat and a film's interfaces are left out.", "known_error": "It usually reads low, and it failed its check on films. For about 55 bulk oxide glasses at room temperature, it gave a median 0.8 of the measured value, and 0.65 to 1.1 for eight in ten. About a quarter of those were measured as diffusivities, which we multiplied by our own heat capacities. For 19 oxide and nitride films the median was 0.8 too, but that range was 0.5 to 1.6, and it predicted the changes between one laboratory's films no better than assuming none. In–Zn and In–Ga–Zn oxides read 0.45 to 0.75, and no oxide of Hf or Zr could be checked. Other temperatures are nearly unchecked, and the cold values can be much lower still, as Si₃N₄'s was at 100 K.", "numerical_tests": "In tests on three to fourteen oxide cells each, other k-points, a higher cutoff or HSE06 moved the value at 300 K by under 2%. Twice the atoms moved Al₂O₃'s by 2%, and SiO₂'s by −1 ± 8%. VASP's force constants, with our own sum, agreed within 3% in two cells.", "cautions": ["Some of these results are doubtful; see the notes after them."], "at_300_k_w_per_m_k": 0.996, "its_standard_error_over_the_cells": 0.02, "by_cell_at_300_k_w_per_m_k": {"1": 0.977, "2": 0.996, "3": 0.918, "4": 1.07, "5": 1.01, "6": 1.0}, "thermal_diffusivity_at_300_k_mm2_per_s": 0.404, "by_temperature_w_per_m_k": {"100 K": 0.46, "150 K": 0.663, "200 K": 0.812, "250 K": 0.919, "300 K": 0.996, "400 K": 1.09, "500 K": 1.14, "600 K": 1.18}, "notes_on_the_results": {"cautions": ["In cells 2, 4 and 5, some interpolated modes away from Γ are imaginary, and are left out."]}}, "minimum_thermal_conductivity": {"method": "Cahill and Pohl's formula, for comparison, with the speeds of sound from Voigt's averages of VASP's r²SCAN+rVV10 elastic constants. For those a learned potential proposed how the ions follow a strain.", "known_error": "For about 75 oxides and nitrides, the value at 300 K was a median 1.0 times the measured one, and 0.7 to 1.6 for eight in ten. Such cells' Young's moduli average about a fifth under the measured ones, so the speeds are probably a tenth low.", "longitudinal_and_transverse_speeds_km_per_s": [6.0, 3.19], "at_300_k_w_per_m_k": 1.1, "at_high_temperature_w_per_m_k": 1.3}, "thermodynamics": {"method": "Our harmonic sums over the same r²SCAN+rVV10 modes of our DFT code, at constant volume.", "known_error": "They weren't checked against measurements. They leave out anharmonicity, expansion, the glass transition and the configurational entropy.", "heat_capacity_j_per_g_k": {"100 K": 0.174, "150 K": 0.281, "200 K": 0.367, "250 K": 0.432, "300 K": 0.481, "400 K": 0.545, "500 K": 0.583, "600 K": 0.606}, "vibrational_entropy_at_300_k_j_per_k_and_mole_of_atoms": 17.2, "zero_point_energy_mev_per_atom": 75.6}, "vibrations": {"method": "Our sums over the same harmonic r²SCAN+rVV10 modes and Allen–Feldman diffusivities of our DFT code, with the cells pooled. A participation ratio is 1 where all atoms share a mode's energy equally.", "known_error": "They weren't checked against measurements. In four cells of various glasses, VASP's wavenumbers agreed within about 5 cm⁻¹ (root mean square). So small a cell describes the lowest band poorly, and overstates a localised mode's participation ratio.", "columns": ["per cent of the modes", "their mean diffusivity in mm²/s", "per cent of the conductivity at 300 K", "their mean participation ratio at Γ", "per cent of the infrared intensity at Γ, by the Born charges of every cell"], "by_wavenumber_per_cm": {"0 to 100": [5.6, 0.815, 15.5, 0.24, 0.9], "100 to 200": [15.6, 0.496, 25.4, 0.34, 4.5], "200 to 300": [16.8, 0.403, 20.7, 0.44, 13.7], "300 to 400": [15.1, 0.339, 14.0, 0.43, 21.0], "400 to 500": [14.7, 0.319, 11.1, 0.4, 21.7], "500 to 600": [11.9, 0.288, 6.9, 0.35, 16.0], "600 to 700": [7.7, 0.298, 3.7, 0.3, 8.3], "700 to 800": [6.3, 0.241, 2.0, 0.2, 4.9], "800 to 900": [3.4, 0.132, 0.5, 0.08, 3.7], "900 to 1000": [2.0, 0.107, 0.2, 0.05, 3.4], "1000 to 1100": [0.7, 0.069, 0.0, 0.03, 1.8], "1100 to 1200": [0.1, 0.021, 0.0, 0.02, 0.1]}}, "dielectric_response": {"method": "Perturbation theory in r²SCAN+rVV10 by our DFT code, on a shifted 2×2×2 mesh, with the ions' part from the harmonic modes at Γ. One soft mode can dominate that part in a cell, so these are medians over every cell.", "known_error": "These weren't themselves checked against measurements. In 356 oxide cells both constants were a median 2% above those of a method in VASP, whose static constant erred by about 25% against measured oxides. That one was 1.6 to 1.8 times too high for five of nine films with much La or Zr, and only 0.4 to 0.6 of the four highest measured constants, those of Nb₂O₅, SrTa₂O₆, LaLuO₃ and a bismuth borate.", "electronic_dielectric_constant": 4.12, "static_dielectric_constant": 19.0, "mean_born_charges_e": {"Al": 3.0, "Hf": 4.97, "O": -2.35, "Si": 3.54, "Zr": 5.03}}, "run_times": ["r²SCAN+rVV10 relaxation, perturbation theory with a field and Allen–Feldman sums in our DFT code, 6 runs (99 to 101 atoms): 470 to 545 s each on 16 vCPUs (AMD EPYC)."]}